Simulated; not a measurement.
{"formula": "K3Ce3HgSe8", "space_group": "C2/m", "property": "Bader charges", "method": {"name": "r²SCAN+rVV10, with Bader's analysis of the density", "program": "our DFT code", "known_error": "In our tests on over 100 crystals, our DFT code's and VASP's mean charges of an element differed by 0.01 e in the median, and by about 0.3 e at most, in perchlorates, where our DFT code's match a calculation with all the electrons."}, "notes": ["Sites are numbered by element in the order of the structure's list, and are given only where an element's atoms differ by 0.05 e or more.", "A Bader charge is not an oxidation state: in a salt it's usually smaller, and in an alloy it also counts how the atoms share the space.", "Our own script averages the atoms' charges, and gives any maximum of the density on a bond between two like atoms of a non-metal or metalloid to those atoms.", "Electrons between the atoms, as in an electride, count as an atom's unless the density has a maximum there.", "The values leave out spin–orbit coupling.", "The remaining notes are on the crystal's structure and ground state.", "r²SCAN leaves the 4f electron of trivalent Ce at the Fermi level, which can make an insulator a metal. A partly filled 4f shell has several states in r²SCAN, and a calculation can end in one that is up to 0.1 eV per atom above the lowest.", "r²SCAN+rVV10 can give a metal moments that are too large, or that the real one lacks, and can choose the wrong order."], "caution": "The crystal's structure or ground state is in some doubt; see the notes after the results.", "values": {"mean_charges_e": {"K": 0.81, "Ce": 1.86, "Hg": 0.44, "Se": -1.06}, "charges_of_unlike_sites_e": {"Se1": -0.92, "Se2": -1.2, "Se3": -1.05}, "mean_basin_volumes_Å3": {"K": 22.1, "Ce": 20.2, "Hg": 24.8, "Se": 39.1}}, "structure": {"cell": {"a": 14.206, "b": 8.776, "c": 8.814, "beta": 121.29}, "sites": [["K", "2a", 0, 0, 0], ["K", "4e", 0.25, 0.25, 0], ["Ce", "2d", 0, 0.5, 0.5], ["Ce", "4f", 0.25, 0.25, 0.5], ["Hg", "2c", 0, 0, 0.5], ["Se", "4i", 0.2126, 0, 0.6921], ["Se", "4i", 0.2617, 0, 0.2874], ["Se", "8j", 0.0187, 0.2794, 0.281]], "relaxed_in": "r²SCAN+rVV10", "starting_structure": "a calculated one from the Alexandria database"}, "ground_state": {"method": "r²SCAN+rVV10", "program": "our DFT code", "energy_above_hull_meV_per_atom": 85, "magnetic_order": "ferromagnetic", "kind_of_order_is_decided_in_this_method": false}, "notes_on_the_results": {"notes": ["The remaining notes are on the crystal's structure and ground state.", "The magnetic order is undecided, since the lowest states are too close to rank with confidence.", "The ground state's Fermi level lies less than 0.1 eV below a gap of about 0.4 eV, with 1 hole between them for every 15 atoms."]}, "run_times": {"this_property": ["Our DFT code, r²SCAN+rVV10 single point with Bader charges (15 atoms, 192 k-points, spin-polarised): 8.4 min on 16 vCPUs (Intel Xeon)."]}}